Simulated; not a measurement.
{"formula": "CdO", "space_group": "P6_3/mmc", "property": "lattice thermal conductivity", "of": {"temperature_K": 300}, "method": {"name": "the phonons' Boltzmann equation with three-phonon, four-phonon and isotope scattering, and wave-like tunnelling between branches, on forces from r²SCAN", "program": "The DFT code, phono3py 4.13 and FourPhonon 1.3, with our own scripts for the force constants", "known_error": "In our test of r²SCAN near 300 K on 44 crystals that are bonded in three dimensions, it lay typically 13% above single crystals' measured values and 50% above polycrystals', and one in ten was off by a factor of 2."}, "notes": ["The conductivity is a mean over directions, for the perfect lattice as it is at 0 K, whether or not that survives to this temperature.", "The force constants were fitted to the forces in 84 randomly displaced supercells, without the long-range forces of Born charges, for which the crystal's gap in r²SCAN is too narrow.", "The strongest bonds set the cubic forces' share, which says little of a loosely held atom.", "The carriers' medians are weighted by the heat that each mode carries, and that of the free path needn't be the product of the other two. These medians follow whichever modes still carry the heat, so more scattering can raise them.", "Branches are counted from the lowest at each wavevector.", "The phonons' mesh has 3,757 wavevectors, and a listed mode's share of the heat is that of all its equivalent wavevectors together. The modes nearest Γ also stand for the longer waves that the mesh misses, so their shares, and those of the lowest frequencies, depend on the mesh.", "Tunnelling between branches is in the conductivity, and is left out of the shares of the heat and of the medians.", "The grains' walls are taken to scatter every phonon. The values by axis within one grain have the bulk crystal's tunnelling.", "Wavevectors q are in the reciprocal axes of the conventional cell.", "The remaining notes are on the crystal's structure and ground state.", "The gap of an oxide of Zn, Cd, In or tetravalent Sn in r²SCAN is often half the real one."], "caution": "Some of these results are doubtful; see the notes after them.", "values": {"conductivity_W_per_m_K": 15, "conductivity_by_axis_W_per_m_K": {"a": 12, "b": 12, "c": 21}, "isotopically_pure_conductivity_W_per_m_K": 16, "conductivity_in_100_nm_grains_W_per_m_K": 8.3, "conductivity_by_axis_within_one_100_nm_grain_W_per_m_K": {"a": 6.1, "b": 6.1, "c": 13}, "frequency_below_which_heat_is_carried_in_100_nm_grains_cm-1": {"50%": 70, "90%": 150}, "percent_of_heat_by_the_lowest_three_branches_in_100_nm_grains": 76, "lattice_thermal_diffusivity_mm2_per_s": 6.5, "isochoric_heat_capacity_MJ_per_m3_K": 2.35, "heat_carriers": {"median_free_path_nm": 62, "median_speed_km_per_s": 2.1, "median_lifetime_ps": 26, "percent_of_heat_capacity_that_carries_half_the_heat": 2.1}, "frequency_below_which_heat_is_carried_cm-1": {"50%": 50, "90%": 120}, "percent_of_heat_by_frequency_cm-1": {"0 to 20": 13, "20 to 40": 28, "40 to 60": 21, "60 to 80": 15, "80 to 100": 9, "100 to 120": 5, "120 to 140": 3, "140 to 160": 2, "over 160": 5}, "percent_of_heat_by_branch": {"1": 40, "2": 25, "3": 21, "4": 4, "5": 5, "6": 1, "7 to 12": 3}, "modes_that_carry_the_most_heat": [{"branch": 2, "at": "q = (1/17, 0, 0)", "equivalent_wavevectors": 6, "frequency_cm-1": 14, "speed_km_per_s": 2.4, "lifetime_ps": 900, "percent_of_heat": 6.7}, {"branch": 3, "at": "q = (1/17, 0, 1/13)", "equivalent_wavevectors": 12, "frequency_cm-1": 38, "speed_km_per_s": 4.7, "lifetime_ps": 94, "percent_of_heat": 4.6}, {"branch": 3, "at": "q = (1/17, 0, 0)", "equivalent_wavevectors": 6, "frequency_cm-1": 26, "speed_km_per_s": 4.4, "lifetime_ps": 170, "percent_of_heat": 4.3}, {"branch": 2, "at": "q = (1/17, 1/17, 0)", "equivalent_wavevectors": 6, "frequency_cm-1": 24, "speed_km_per_s": 2.4, "lifetime_ps": 470, "percent_of_heat": 2.5}, {"branch": 2, "at": "q = (2/17, 1/17, 0)", "equivalent_wavevectors": 12, "frequency_cm-1": 37, "speed_km_per_s": 2.2, "lifetime_ps": 210, "percent_of_heat": 1.8}, {"branch": 2, "at": "q = (2/17, 0, 0)", "equivalent_wavevectors": 6, "frequency_cm-1": 28, "speed_km_per_s": 2.3, "lifetime_ps": 350, "percent_of_heat": 1.7}, {"branch": 1, "at": "q = (0, 0, 1/13)", "equivalent_wavevectors": 2, "frequency_cm-1": 12, "speed_km_per_s": 2.2, "lifetime_ps": 660, "percent_of_heat": 1.4}, {"branch": 2, "at": "q = (0, 0, 1/13)", "equivalent_wavevectors": 2, "frequency_cm-1": 12, "speed_km_per_s": 2.2, "lifetime_ps": 660, "percent_of_heat": 1.4}], "heat_capacity_weighted_anharmonic_linewidth_percent_of_frequency": 3.2, "cubic_forces_at_classical_thermal_displacements_percent_of_harmonic": 23, "four_phonon_percent_of_heat_carrying_phonons_scattering": 12, "tunnelling_percent_of_conductivity": 1}, "structure": {"cell": {"a": 3.866, "c": 4.733}, "sites": [["Cd", "2c", "1/3", "2/3", 0.25], ["O", "2d", "1/3", "2/3", 0.75]], "relaxed_in": "r²SCAN", "starting_structure": "a calculated one from the Open Quantum Materials Database"}, "ground_state": {"method": "r²SCAN", "program": "dft", "energy_above_hull_meV_per_atom": 48, "magnetic_order": "none"}, "notes_on_the_results": {"notes": ["The conductivity would be 15% higher without four-phonon scattering, and 4% lower in the relaxation-time approximation.", "Our own correction for the longest sound waves, which phono3py's mesh samples poorly, gives 9% of the conductivity.", "By the fitted force constants, the lowest optical mode at Γ is 98 cm⁻¹, moving the atoms mostly perpendicular to c, with 92% of its kinetic energy on Cd; and the lowest mode of the waves that double the cell, at M, is 33 cm⁻¹, moving the atoms mostly perpendicular to c, with 90% of its kinetic energy on Cd and 10% on O. Under 40 cm⁻¹ the fit can be off by tens of cm⁻¹, and can hide a weak instability.", "A separate calculation of its harmonic spectrum, by frozen waves, found no imaginary mode at its own wavevectors.", "The remaining notes are on the crystal's structure and ground state.", "The crystal lies 48 meV per atom above another structure of this formula, a measured one (COD 9006671) in space group Fm-3m."]}, "run_times": {"this_property": ["Drawing of randomly displaced supercells: 1 s on 4 vCPUs (AMD EPYC).", "r²SCAN single point, 70 runs: from 13 s (24 atoms, 48 k-points) to 49 s (32 atoms, 100 k-points) on 16 vCPUs (AMD EPYC), summing to 23 min.", "r²SCAN single point, 18 runs: from 20 s (16 atoms, 4×4×4 k-mesh) to 32 s (20 atoms, 48 k-points) on 4 vCPUs (AMD EPYC), summing to 7.6 min.", "phono3py and FourPhonon, phonon Boltzmann transport with three-phonon scattering and randomly sampled four-phonon processes, after a fit of force constants to given forces (4 atoms, 3,757 three-phonon q-points): 2.6 min on 16 vCPUs (AMD EPYC).", "Together these used 7.3 vCPU-hours."]}}